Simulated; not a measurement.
{"formula": "Na2In2SnSe6", "space_group": "C2/m", "property": "effective masses", "method": {"name": "r²SCAN+rVV10 without spin–orbit coupling or phonons, as the bare bands' conductivity masses, averaged over each edge's carriers at 300 K", "program": "The DFT code and BoltzTraP2 26.3.1", "known_error": "In our tests against HSE06 with spin–orbit coupling, r²SCAN's mean masses were 8% off for the electrons of 12 semiconductors and 13% off for the holes of nine, which were mostly too light."}, "notes": ["A carrier's mass is the harmonic mean over directions.", "The distance to the next band is the least at one k-point, among the states within 0.1 eV of the edge.", "Spin–orbit coupling on its heavy atoms can change the masses markedly.", "Coordinates of k are in the reciprocal axes of the conventional cell.", "The remaining notes are on the crystal's structure and ground state.", "The gap in r²SCAN+rVV10 is typically 20 to 30% too narrow, by our tests."], "structure": {"cell": {"a": 6.79, "b": 11.769, "c": 7.368, "beta": 108.03}, "sites": [["Na", "4g", 0, 0.1663, 0], ["In", "4h", 0, 0.3292, 0.5], ["Sn", "2c", 0, 0, 0.5], ["Se", "4i", 0.2532, 0, 0.2835], ["Se", "8j", 0.2391, 0.1639, 0.7238]], "relaxed_in": "r²SCAN+rVV10", "starting_structure": "a calculated one from the Alexandria database"}, "values": {"electron_mass_mₑ": 0.45, "electron_masses_by_direction_mₑ": {"at 5° from a": 0.33, "along b": 0.48, "at 5° from the normal to the ab plane": 0.66}, "electron_density_of_states_mass_mₑ": 0.79, "effective_density_of_conduction_states_at_300_K_per_cm3": 1.8e+19, "conduction_bottom_at": "zone-boundary point k = (0.5, 0.5, −0.5)", "distance_to_the_next_conduction_band_eV": 1.2, "hole_mass_mₑ": 0.77, "hole_masses_by_direction_mₑ": {"along b": 0.39, "along a": 0.85, "normal to the ab plane": 5.3}, "hole_density_of_states_mass_mₑ": 3.2, "effective_density_of_valence_states_at_300_K_per_cm3": 1.4e+20, "valence_top_at": "near k = (0.29, 0, 0.33)", "distance_to_the_next_valence_band_eV": 0.02}, "ground_state": {"method": "r²SCAN+rVV10", "program": "dft", "energy_above_hull_meV_per_atom": 9, "magnetic_order": "none"}, "run_times": {"this_property": ["r²SCAN+rVV10 single point with band energies, 6 runs (11 atoms, 40 k-points): from 10 s to 39 s (both of those: bands at 320 k-points) on 16 vCPUs, summing to 2.4 min.", "r²SCAN+rVV10 single point with band energies (11 atoms, 40 k-points, bands at 1 k-point): 15 s on 4 vCPUs (Intel Xeon).", "BoltzTraP2, band interpolation and Boltzmann transport (11 atoms, 5 bands, 685 irreducible k-points): 25 s on 4 vCPUs (AMD EPYC).", "Together these used 41 vCPU-minutes."]}}